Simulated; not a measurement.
{"series": "The residual resistivity of Al2Ti (space group Cmmm) as it loses its order", "what_changes": "the long-range chemical order, and lastly the lattice", "about": "These values are gathered from the members' own records, and the series may have further members that aren't given here. A pair of members is compared in the methods that have both. The methods disagree on it if two put it in opposite orders, each by more than any stated margin, and it's otherwise too close to tell if one is within that margin. Signs are counted likewise. A percentage is null where the mean size is within the margin. Agreement between methods doesn't show that they're right.", "quantities": [{"quantity": "the residual resistivity, in µΩ·cm", "methods_and_checks": [{"for": ["an order of 0.74", "an order of -0.01"], "about": "The Kubo–Greenwood formula on plane-wave DFT in VASP, with our own extrapolation from an added scattering rate η to none, in three random supercells of about 200 sites, with their atoms at rest after relaxations by a learned potential and then PBEsol. The cells' scatter leaves a value unsure by several per cent or more, in all the methods alike, so close members' order is unsure. We didn't calculate whether a crystal would hold so much disorder. We compared about 680 of our results with about 3 defects for each 100 sites, in PBEsol, with the dilute limit by another method and program, which they needn't match exactly. In hosts with ample carriers, about 530 defects with no spin gave a median of 0.99 times that limit, with four fifths between 0.78 and 1.22 times, and all between 0.3 and 2.5. Another 70 weak scatterers, whose limit is under 5 µΩ·cm, gave 0.8 to 2.3 times, and 34 that were run with spin 0.2 to 1.9. In semimetals and other hosts with few carriers, 46 gave 0.1 to 3.3 times. That leaves out the cases that we call unresolved and ten whose guests lay in another place, and no larger amount was compared. The functionals share these errors, so their spread is no bound on them. This method narrowly passed its lab check on crystals. r²SCAN (or PBEsol, for three with moments) was off by a factor of 1.32 on average, where our limit for passing is 1.35, against the measured residual resistivities of 21 crystals with 2 to 26% of vacancies or solutes. It gave 0.6 to 1.3 times the measured value, but 3.5 times for one nitride whose perfect crystal is unstable. It put in the right order all ten pairs that differ only in amount, and whose measured values differ by over 20%. None had interstitials or exchanged atoms, and none was of NiAl, TiN, Ru, Mo, Rh or Ir."}, {"for": ["amorphous"], "about": "The Kubo–Greenwood formula on plane-wave DFT in VASP, with our own extrapolation from an added scattering rate η to none, in three glasses of about 140 atoms that a learned potential quenched, with their atoms at rest after relaxations by a learned potential and then PBEsol. The cells' scatter leaves a value unsure by several per cent or more, in all the methods alike, so close members' order is unsure. We haven't tested the size of the glass's cell, or the speed of its quench. This method missed its lab check on glasses. r²SCAN (or PBEsol, for one with moments) was off by a factor of 1.5 on average, where our limit for passing is 1.35, against the measured resistivities of 14 amorphous alloys of transition metals with Si, Al or N. It was too low for 12 of them, and sevenfold too low for the richest in Si. It also put two of Ti with Si in the wrong order, among three pairs that differ only in composition. All were of two elements, only one had N, and none had Cu, Ru, Rh, Ir, B, C, O or two transition metals."}], "members": [{"member": "an order of 0.74", "note": "Its moments began parallel, and its electrons' spins never flip. Unaligned moments or spin–orbit coupling could raise the value. r²SCAN tends to overestimate metals' moments. The perfect crystal should give zero, but gives 14 µΩ·cm in PBEsol and 14 µΩ·cm in LDA, as the fit can take low transitions between a crystal's own bands for scattering. But these cells' spectrum in PBEsol is flat on average up to 0.3 eV, and each method's value is within 10% of what its lowest 0.05 eV gives with no fit, so the fit probably doesn't err so here.", "PBEsol": 144.0, "r²SCAN": 147.0, "LDA": 145.0}, {"member": "an order of -0.01", "note": "Its moments began parallel, and its electrons' spins never flip. Unaligned moments or spin–orbit coupling could raise the value. r²SCAN tends to overestimate metals' moments.", "PBEsol": 145.0, "r²SCAN": 153.0, "LDA": 145.0}, {"member": "amorphous", "r²SCAN": 185.0, "PBEsol": 180.0, "LDA": 180.0}], "agreement": {"margin": 2.0, "all methods": {"on_each_member's_sign": {"agree": 3, "disagree": 0}, "on_each_pair's_order": {"agree": 2, "disagree": 0, "too_close_to_tell": 1}}, "r²SCAN against PBEsol": {"on_each_member's_sign": {"agree": 3, "disagree": 0}, "on_each_pair's_order": {"agree": 2, "disagree": 0, "too_close_to_tell": 1}, "mean_difference": 5.33, "mean_absolute_difference_as_percent_of_the_mean_size": 3.4, "mean_absolute_difference_in_changes_between_members_as_percent_of_their_mean_size": 13.9}, "LDA against PBEsol": {"on_each_member's_sign": {"agree": 3, "disagree": 0}, "on_each_pair's_order": {"agree": 2, "disagree": 0, "too_close_to_tell": 1}, "mean_difference": 0.333, "mean_absolute_difference_as_percent_of_the_mean_size": 0.2, "mean_absolute_difference_in_changes_between_members_as_percent_of_their_mean_size": 2.8}}}]}